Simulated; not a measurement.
{"formula": "Li2Sn(OH)6·2H2O", "space_group": "P2_1/c", "property": "relaxed structure and formation energy", "method": {"name": "r²SCAN", "program": "dft", "known_error": "On oxides and halides in our tests, it missed measured formation enthalpies by 0.07 eV per atom and volumes by 1% on average. Its competing phases and elements may have used any of our builds. Put on one zero, their energies agreed within 0.13 meV per atom in nine of ten, but about one magnetic run in fifty ended in another state."}, "notes": ["A learned potential took the relaxation's first steps, and DFT finished it. No distortion of lower symmetry was looked for, except any that an order of spins or orbitals brings, so the crystal may be unstable against one.", "The values with spin–orbit coupling rest on a further run, with no atom moved. All the others leave it out.", "The hull is built from a list of measured and predicted phases of these elements, in the same method. Most of those were relaxed by a learned potential and then loosely by DFT, which in a few left the potential's cell as it was.", "The formation energy leaves out zero-point energy, which matters with so much hydrogen.", "A label such as O1 counts that element's sites, in the structure's order.", "The formation energy is relative to bcc Li, grey Sn, O₂ molecules and H₂ molecules.", "The relaxed crystal is itself among the listed phases, one from the Materials Project.", "The gap in r²SCAN is typically 20 to 30% too narrow, by our tests."], "structure": {"cell": {"a": 4.942, "b": 6.95, "c": 10.553, "beta": 107.89}, "sites": [["Li", "4e", 0.3853, 0.2224, 0.321], ["Sn", "2a", 0, 0, 0], ["O", "4e", 0.1906, 0.0121, 0.376], ["O", "4e", 0.1952, 0.043, 0.8555], ["O", "4e", 0.2264, 0.7518, 0.0688], ["O", "4e", 0.3182, 0.1652, 0.1322], ["H", "4e", 0.0459, 0.5263, 0.7907], ["H", "4e", 0.0944, 0.6708, 0.0974], ["H", "4e", 0.2104, 0.5944, 0.94], ["H", "4e", 0.3443, 0.2206, 0.5852], ["H", "4e", 0.3525, 0.547, 0.3625]], "relaxed_in": "r²SCAN", "before_relaxation": {"source": "a calculated one from the Materials Project", "space_group": "P2_1/c", "cell": {"a": 4.877, "b": 6.913, "c": 10.48, "beta": 107.84}, "sites": [["Li", "4e", 0.3865, 0.2207, 0.3223], ["Sn", "2a", 0, 0, 0], ["O", "4e", 0.1845, 0.0141, 0.3762], ["O", "4e", 0.1954, 0.0429, 0.8539], ["O", "4e", 0.2244, 0.7487, 0.0669], ["O", "4e", 0.3262, 0.1642, 0.133], ["H", "4e", 0.0387, 0.5238, 0.7888], ["H", "4e", 0.0878, 0.6672, 0.095], ["H", "4e", 0.2071, 0.594, 0.9408], ["H", "4e", 0.3539, 0.22, 0.5864], ["H", "4e", 0.3572, 0.5471, 0.3605]]}}, "values": {"formation_energy_eV_per_atom": -1.359, "energy_above_hull_meV_per_atom": 0, "cohesive_energy_eV_per_atom": 3.86, "band_gap_eV": 4.87, "gap_is_direct": false, "least_direct_gap_eV": 4.88, "density_g_per_cm3": 2.61, "volume_Å3_per_atom": 8.21, "magnetic_order": "none", "formation_energy_with_spin_orbit_eV_per_atom": -1.358, "band_gap_with_spin_orbit_eV": 4.87, "least_direct_gap_with_spin_orbit_eV": 4.89, "dimensions_of_bonding": 3, "is_polar": false, "nearest_neighbours_Å": {"O–H": 0.96, "Li–O": 1.92, "Sn–O": 2.06}, "neighbours": {"Li": "4 O at 1.92 to 1.97 Å [LiO₄ tetrahedron, angles 102 to 118°]", "Sn": "6 O (4 at 2.06 and 2 at 2.10 Å) [SnO₆ octahedron, angles 87 to 93°]", "O1": "2 H at 0.99 and 1.00 Å (108° apart) and 1 Li at 1.93 Å", "O2, O3 and O4": "1 H at 0.96 to 0.98 Å, 1 Li at 1.92 to 1.97 Å and 1 Sn at 2.06 to 2.10 Å", "H1 and H3": "1 O at 0.99 to 1.00 Å, facing 1 O at 1.64 to 1.73 Å (O–H···O 168 to 170°)", "H2 and H5": "1 O at 0.98 Å, facing 1 O at 1.81 to 1.88 Å (O–H···O 167 to 171°)", "H4": "1 O at 0.96 Å, facing 1 O at 2.55 Å (O–H···O 149°)"}, "shortest_distances_of_other_pairs_Å": {"Li–Sn": 3.6}, "lowest_mixture_of_other_formulas": [{"formula": "Li2Sn(OH)6", "space_group": "P2_1/c", "share_of_atoms": 0.714, "formation_energy_eV_per_atom": -1.48, "structure_is_from": "the Materials Project"}, {"formula": "H2O", "space_group": "Cmc2_1", "share_of_atoms": 0.286, "formation_energy_eV_per_atom": -1.045, "structure_is_from": "the Materials Project"}], "energy_above_that_mixture_meV_per_atom": -4}, "measured": ["Measured: volume 8.04 Å³/atom (100 K, diffraction)."], "notes_on_the_results": {"notes": ["Through its 4 O, Li shares corners with 3 Sn. Through its 6 O, Sn shares corners with 6 Li.", "Another structure of this formula, a measured one (COD 2238073) in space group P2_1/c too, lies 3 meV per atom below the crystal, which counts as a tie, and its volume is about 3% smaller.", "No moments survive from a start with parallel spins.", "The band gap is indirect, from a point near k = (0.23, 0, −0.21) to Γ. At their nearest, the two edges' k-points lie 0.30 Å⁻¹ apart. The least direct gap lies at Γ. Here k is in the reciprocal axes of the conventional cell."]}, "run_times": {"relaxation_and_ground_state": ["The learned potential PET-MAD, first guess at the structure, which DFT may not use (42 atoms): 17 s on 4 vCPUs (AMD EPYC).", "r²SCAN single point, 2 runs (42 atoms): 8 s (30 k-points, spin-polarised) and 13 s (108 k-points) on 16 vCPUs (AMD EPYC).", "r²SCAN single point (42 atoms, 16 k-points): 12 s on 4 vCPUs (AMD EPYC).", "r²SCAN relaxation (42 atoms, 30 k-points, 6 steps): 7 s on 16 vCPUs (AMD EPYC).", "r²SCAN single point with band energies, 3 runs (42 atoms, 30 k-points): from 9 s (bands at 16 k-points) to 12 s (bands at 77 k-points) on 16 vCPUs (AMD EPYC), summing to 30 s.", "r²SCAN+SOC single point with band energies (42 atoms, 16 k-points, bands at 15 k-points): 17 s on 16 vCPUs (AMD EPYC).", "Together these used 22 vCPU-minutes."]}}